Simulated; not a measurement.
{"formula": "Sc4Ru2PtSn", "space_group": "R-3m", "property": "relaxed structure and formation energy", "method": {"name": "r²SCAN", "program": "dft", "known_error": "On alloys and other crystals with few anions or none in our tests, it missed measured formation enthalpies by 0.05 eV per atom and volumes by 1.5% on average. Its competing phases and elements may have used any of our builds. Put on one zero, their energies agreed within 0.13 meV per atom in nine of ten, but about one magnetic run in fifty ended in another state."}, "notes": ["A learned potential took the relaxation's first steps, and DFT finished it. No distortion of lower symmetry was looked for, except any that an order of spins or orbitals brings, so the crystal may be unstable against one.", "The values with spin–orbit coupling rest on a further run, with no atom moved. All the others leave it out.", "The hull is built from a list of measured and predicted phases of these elements, in the same method. Most of those were relaxed by a learned potential and then loosely by DFT, which in a few left the potential's cell as it was.", "In our tests the cohesive energies of 22 transition metals missed by 0.4 eV per atom on average, and a compound carries its elements' errors in proportion.", "The states at the Fermi level are averaged over about 0.1 eV.", "A label such as Sc1 counts that element's sites, in the structure's order.", "The formation energy is relative to hcp Sc (ferromagnetic in r²SCAN, unlike the real metal; the moments lower that metal by about 40 meV per Sc atom), hcp Ru, fcc Pt and grey Sn.", "Our list of phases has no other structure of this formula, so none was compared.", "r²SCAN puts grey tin, the reference for Sn, about 0.1 eV per atom too far below white tin, the metal (against the real difference in Mehl et al., arXiv:2010.07168). So a metal's formation energy can be about 0.1 eV too high for each Sn atom, as our fit to measured intermetallics also finds, with a wide scatter. That changes its energy above the hull only where elemental Sn is a competing phase."], "structure": {"cell": {"a": 4.651, "c": 22.965}, "sites": [["Sc", "6c", 0, 0, 0.1194], ["Sc", "6c", 0, 0, 0.3709], ["Ru", "6c", 0, 0, 0.2495], ["Pt", "3a", 0, 0, 0], ["Sn", "3b", 0, 0, 0.5]], "relaxed_in": "r²SCAN", "before_relaxation": {"source": "a calculated one from the Alexandria database", "space_group": "R-3m", "cell": {"a": 4.667, "c": 23.107}, "sites": [["Sc", "6c", 0, 0, 0.1192], ["Sc", "6c", 0, 0, 0.371], ["Ru", "6c", 0, 0, 0.2495], ["Pt", "3a", 0, 0, 0], ["Sn", "3b", 0, 0, 0.5]]}}, "values": {"formation_energy_eV_per_atom": -0.787, "energy_above_hull_meV_per_atom": 76, "cohesive_energy_eV_per_atom": 5.49, "band_gap_eV": 0.0, "states_at_fermi_level_per_eV_per_atom": 0.38, "unenhanced_sommerfeld_coefficient_mJ_per_K2_per_mol_of_atoms": 0.91, "density_g_per_cm3": 8.06, "volume_Å3_per_atom": 17.93, "magnetic_order": "none", "formation_energy_with_spin_orbit_eV_per_atom": -0.782, "band_gap_with_spin_orbit_eV": 0.0, "states_at_fermi_level_with_spin_orbit_per_eV_per_atom": 0.38, "dimensions_of_bonding": 3, "is_polar": false, "nearest_neighbours_Å": {"Sc–Pt": 2.74, "Sc–Ru": 2.79, "Sc–Sn": 2.9}, "neighbours": {"Sc1": "1 Pt at 2.74 Å, 4 Ru (3 at 2.81 and 1 at 2.99 Å), 3 Sn at 2.90 Å and 6 Sc (3 at 3.28 and 3 at 3.45 Å)", "Sc2": "4 Ru (1 at 2.79 and 3 at 2.89 Å), 3 Pt at 2.82 Å, 1 Sn at 2.96 Å and 6 Sc (3 at 3.19 and 3 at 3.28 Å)", "Ru": "8 Sc at 2.79 to 2.99 Å, 3 Sn at 3.29 Å and 3 Pt at 3.30 Å", "Pt": "8 Sc (2 at 2.74 and 6 at 2.82 Å) [cube]", "Sn": "8 Sc (6 at 2.90 and 2 at 2.96 Å) and 6 Ru at 3.29 Å"}, "lowest_mixture_of_other_formulas": [{"formula": "Sc3Ru2Pt", "space_group": "P-3m1", "share_of_atoms": 0.45, "formation_energy_eV_per_atom": -0.902, "structure_is_by_analogy": true}, {"formula": "Sc5Sn3", "space_group": "P6_3/mcm", "share_of_atoms": 0.2, "formation_energy_eV_per_atom": -0.753, "structure_is_from": "the Materials Project"}, {"formula": "Sc2RuPt", "space_group": "P4/mmm", "share_of_atoms": 0.2, "formation_energy_eV_per_atom": -1.041, "structure_is_from": "Alexandria"}, {"formula": "ScRuSn", "space_group": "I4/mmm", "share_of_atoms": 0.15, "formation_energy_eV_per_atom": -0.657, "structure_is_from": "OQMD"}], "energy_above_that_mixture_meV_per_atom": 76}, "notes_on_the_results": {"notes": ["No lower state came from starting with parallel or opposed spins."]}, "run_times": {"relaxation_and_ground_state": ["The learned potential PET-MAD, first guess at the structure, which DFT may not use (8 atoms): 13 s on 4 vCPUs (Intel Xeon).", "r²SCAN single point, 9 runs: from 9 s (8 atoms, 256 k-points, light settings) to 51 s (16 atoms, 128 k-points, spin-polarised, light settings) on 4 vCPUs (Intel Xeon), summing to 3.9 min.", "r²SCAN single point, 2 runs (16 atoms, 128 k-points, spin-polarised, light settings): 27 to 32 s each on 16 vCPUs (Intel Xeon).", "r²SCAN relaxation (8 atoms, 256 k-points, 5 steps): 21 s on 4 vCPUs (Intel Xeon).", "r²SCAN single point with band energies (8 atoms, 338 k-points, bands at 154 k-points): 29 s on 4 vCPUs (Intel Xeon).", "r²SCAN single point with density of states (8 atoms, 196 k-points, 1,568-point k-mesh for the density of states): 17 s on 4 vCPUs (Intel Xeon).", "r²SCAN+SOC single point with density of states (8 atoms, 196 k-points, 1,568-point k-mesh for the density of states): 24 s on 16 vCPUs (Intel Xeon).", "Together these used 43 vCPU-minutes."]}}